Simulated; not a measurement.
{"formula": "Ag6Zn5In", "space_group": "Cmmm", "property": "electric field gradients and quadrupole couplings", "method": {"name": "r²SCAN", "program": "dft", "known_error": "In our tests on 74 crystals, 83 quadrupole couplings of various elements lay typically 10% from the measured ones, and within 25% four times in five, though small ones can be far off."}, "notes": ["The gradients are for atoms at rest. Vzz is the tensor's principal value of largest size. A coupling is the size of eQVzz/h, for the isotope's tabulated quadrupole moment Q (Stone, IAEA, INDC(NDS)-0833, 2021). A site's number counts its element's sites in the structure's order.", "Spin–orbit coupling is left out, which can move the gradients at and beside In. In our tests it moved some heavy elements' by next to nothing, and Bi's in Bi₂Se₃ by over half."], "caution": "Some of these results are doubtful; see the notes after them.", "structure": {"cell": {"a": 4.268, "b": 12.853, "c": 7.11}, "sites": [["Ag", "4k", 0, 0, 0.229], ["Ag", "8n", 0, 0.3293, 0.2439], ["Zn", "2b", 0.5, 0, 0], ["Zn", "4i", 0, 0.1683, 0], ["Zn", "4j", 0, 0.1686, 0.5], ["In", "2c", 0.5, 0, 0.5]], "relaxed_in": "r²SCAN", "starting_structure": "a calculated one from the Alexandria database"}, "values": {"sites": {"Ag1": {"Vzz_1e21_V_per_m2": 1.27, "asymmetry": 0.26}, "Ag2": {"Vzz_1e21_V_per_m2": 2.57, "asymmetry": 0.09}, "Zn1": {"Vzz_1e21_V_per_m2": -1.83, "asymmetry": 0.81, "isotope": "67Zn", "quadrupole_coupling_size_MHz": 5.39, "highest_NQR_line_MHz": 1.47}, "Zn2": {"Vzz_1e21_V_per_m2": -0.62, "asymmetry": 0.23, "isotope": "67Zn", "quadrupole_coupling_size_MHz": 1.83, "highest_NQR_line_MHz": 0.543}, "Zn3": {"Vzz_1e21_V_per_m2": 0.39, "asymmetry": 0.34, "isotope": "67Zn", "quadrupole_coupling_size_MHz": 1.15, "highest_NQR_line_MHz": 0.337}, "In": {"Vzz_1e21_V_per_m2": -1.42, "asymmetry": 0.72, "Vzz_axis": "along b", "isotope": "115In", "quadrupole_coupling_size_MHz": 26.6, "highest_NQR_line_MHz": 4.24}}}, "ground_state": {"method": "r²SCAN", "program": "dft", "energy_above_hull_meV_per_atom": 38, "magnetic_order": "none"}, "notes_on_the_results": {"notes": ["At In, a coarser mesh of k-points changes the gradient by 11%.", "By Löwdin's projections, In's p orbital along the axis of Vzz holds 1.11 electrons, and the two across it 1.06 each on average. These counts move charge from anions to cations, so they compare only between sites with like neighbours, and to about 0.03 electron. In our tests an imbalance of under 0.2 electron followed the gradient poorly.", "At Ag1, Ag2, Zn1, Zn2 and Zn3, a coarser mesh of k-points may change the gradient by up to a quarter, or by 0.04 × 10²¹ V/m² where it is small.", "Where the asymmetry is near 1, Vzz's sign and axis say little."]}, "run_times": {"this_property": ["r²SCAN single point with electric field gradients, 2 runs (12 atoms): 12 s (480 k-points) and 19 s (900 k-points) on 16 vCPUs (AMD EPYC).", "r²SCAN single point (12 atoms, 480 k-points): 15 s on 16 vCPUs (AMD EPYC).", "Together these used 12 vCPU-minutes."]}}